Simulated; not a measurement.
{"series": "The Hg–Pt system: Hall coefficients", "what_changes": "the structure, and the share of Pt where the formulas differ", "about": "These values are gathered from the members' own records, and the series may have further members that aren't given here. A pair of members is compared in the methods that have both. The methods disagree on it if two put it in opposite orders, each by more than any stated margin, and it's otherwise too close to tell if one is within that margin. Signs are counted likewise. A percentage is null where the mean size is within the margin. Agreement between methods doesn't show that they're right.", "quantities": [{"quantity": "the mean weak-field Hall coefficient at 295 K, for equal mean free paths, in 1e-10 m³/C", "methods_and_checks": ["Plane-wave PAW DFT, on perfect crystals at zero pressure, some of which may really be disordered, or stable only at another pressure or temperature. The main method is r²SCAN. Every method takes the main one's 0 K lattice. The transport is semiclassical, and the scattering isn't calculated: all states are assumed to have equal paths. The mean is a third of the Hall tensor's trace, and is negative for electrons. Our Hall coefficients missed their lab check, which was fixed beforehand for equal paths. In 15 nonmagnetic compounds at room temperature, two of them silicides and none an aluminide, the main method's differed from the measured ones by a median 59%, with one sign wrong, and 5 of 14 elements' signs were wrong too. For equal times the compounds' differed by 57%, with no sign wrong. With the phonons' own scattering they differed by 39%, with no sign wrong, in the 14 that gave a value. Most of the measurements are of films or were read off figures, and three doubtful ones were left out. Other studies of three of our worst misses, which we looked for only afterwards, differ from those used by up to tenfold and lie nearer to ours, so these figures may overstate our errors up to twofold."], "members": [{"member": "PtHg4 (Im-3m)", "r²SCAN": 15.9, "PBEsol": 15.0, "LAK": 14.9, "HSE06": 22.2, "r²SCAN with spin–orbit coupling": 27.1}, {"member": "PtHg2 (P4/mmm)", "note": "Its lattice has imaginary harmonic phonons at 295 K in RPBE, of up to 0.75i meV. Whether the real crystal keeps this structure wasn't calculated. The mean Hall coefficient's sign depends on the scattering: r²SCAN's for equal paths is the opposite of that for equal times and the phonons' own scattering in r²SCAN and PBEsol, and so may be wrong. In r²SCAN its bands' parts of the mean Hall coefficient for equal paths nearly cancel, so unequal scattering could change even its sign.", "r²SCAN": 0.599, "PBEsol": 0.675, "LAK": -0.152, "HSE06": 0.631, "r²SCAN with spin–orbit coupling": 0.656}, {"member": "PtHg (P4/mmm)", "note": "The mean Hall coefficient's sign depends on the scattering: r²SCAN's for equal paths is the opposite of that for the phonons' own scattering in r²SCAN, PBEsol and RPBE, and so may be wrong. In r²SCAN its bands' parts of the mean Hall coefficient for equal paths nearly cancel, so unequal scattering could change even its sign.", "r²SCAN": 0.574, "PBEsol": 0.873, "LAK": 0.326, "HSE06": 0.35, "r²SCAN with spin–orbit coupling": 0.423}], "agreement": {"margin": 0.05, "all methods": {"on_each_member's_sign": {"agree": 2, "disagree": 1}, "on_each_pair's_order": {"agree": 2, "disagree": 1}}, "PBEsol against r²SCAN": {"on_each_member's_sign": {"agree": 3, "disagree": 0}, "on_each_pair's_order": {"agree": 2, "disagree": 0, "too_close_to_tell": 1}, "mean_difference": -0.175, "mean_absolute_difference_as_percent_of_the_mean_size": 7.5, "mean_absolute_difference_in_changes_between_members_as_percent_of_their_mean_size": 7.8}, "LAK against r²SCAN": {"on_each_member's_sign": {"agree": 2, "disagree": 1}, "on_each_pair's_order": {"agree": 2, "disagree": 0, "too_close_to_tell": 1}, "mean_difference": -0.666, "mean_absolute_difference_as_percent_of_the_mean_size": 11.7, "mean_absolute_difference_in_changes_between_members_as_percent_of_their_mean_size": 4.9}, "HSE06 against r²SCAN": {"on_each_member's_sign": {"agree": 3, "disagree": 0}, "on_each_pair's_order": {"agree": 2, "disagree": 0, "too_close_to_tell": 1}, "mean_difference": 2.04, "mean_absolute_difference_as_percent_of_the_mean_size": 38.4, "mean_absolute_difference_in_changes_between_members_as_percent_of_their_mean_size": 42.6}, "r²SCAN with spin–orbit coupling against r²SCAN": {"on_each_member's_sign": {"agree": 3, "disagree": 0}, "on_each_pair's_order": {"agree": 2, "disagree": 0, "too_close_to_tell": 1}, "mean_difference": 3.7, "mean_absolute_difference_as_percent_of_the_mean_size": 66.8, "mean_absolute_difference_in_changes_between_members_as_percent_of_their_mean_size": 74.1}}}, {"quantity": "the mean weak-field Hall coefficient at 295 K, for equal relaxation times, in 1e-10 m³/C", "methods_and_checks": ["Plane-wave PAW DFT, on perfect crystals at zero pressure, some of which may really be disordered, or stable only at another pressure or temperature. The main method is r²SCAN. Every method takes the main one's 0 K lattice. The transport is semiclassical, and the scattering isn't calculated: all states are assumed to have equal times. The mean is a third of the Hall tensor's trace, and is negative for electrons. Our Hall coefficients missed their lab check, which was fixed beforehand for equal paths. In 15 nonmagnetic compounds at room temperature, two of them silicides and none an aluminide, the main method's differed from the measured ones by a median 59%, with one sign wrong, and 5 of 14 elements' signs were wrong too. For equal times the compounds' differed by 57%, with no sign wrong. With the phonons' own scattering they differed by 39%, with no sign wrong, in the 14 that gave a value. Most of the measurements are of films or were read off figures, and three doubtful ones were left out. Other studies of three of our worst misses, which we looked for only afterwards, differ from those used by up to tenfold and lie nearer to ours, so these figures may overstate our errors up to twofold."], "members": [{"member": "PtHg4 (Im-3m)", "r²SCAN": 21.5, "PBEsol": 19.5, "LAK": 22.3, "HSE06": 25.1, "r²SCAN with spin–orbit coupling": 32.5}, {"member": "PtHg2 (P4/mmm)", "note": "Its lattice has imaginary harmonic phonons at 295 K in RPBE, of up to 0.75i meV. Whether the real crystal keeps this structure wasn't calculated. The mean Hall coefficient's sign depends on the scattering: r²SCAN's for equal paths is the opposite of that for equal times and the phonons' own scattering in r²SCAN and PBEsol, and so may be wrong. In r²SCAN its bands' parts of the mean Hall coefficient for equal paths nearly cancel, so unequal scattering could change even its sign.", "r²SCAN": -0.322, "PBEsol": -0.172, "LAK": -0.722, "HSE06": -0.155, "r²SCAN with spin–orbit coupling": -0.149}, {"member": "PtHg (P4/mmm)", "note": "The mean Hall coefficient's sign depends on the scattering: r²SCAN's for equal paths is the opposite of that for the phonons' own scattering in r²SCAN, PBEsol and RPBE, and so may be wrong. In r²SCAN its bands' parts of the mean Hall coefficient for equal paths nearly cancel, so unequal scattering could change even its sign.", "r²SCAN": 0.126, "PBEsol": 0.199, "LAK": 0.047, "HSE06": 0.121, "r²SCAN with spin–orbit coupling": 0.381}], "agreement": {"margin": 0.05, "all methods": {"on_each_member's_sign": {"agree": 2, "disagree": 0, "too_close_to_tell": 1}, "on_each_pair's_order": {"agree": 3, "disagree": 0}}, "PBEsol against r²SCAN": {"on_each_member's_sign": {"agree": 3, "disagree": 0}, "on_each_pair's_order": {"agree": 3, "disagree": 0}, "mean_difference": -0.592, "mean_absolute_difference_as_percent_of_the_mean_size": 10.1, "mean_absolute_difference_in_changes_between_members_as_percent_of_their_mean_size": 9.9}, "LAK against r²SCAN": {"on_each_member's_sign": {"agree": 2, "disagree": 0, "too_close_to_tell": 1}, "on_each_pair's_order": {"agree": 3, "disagree": 0}, "mean_difference": 0.107, "mean_absolute_difference_as_percent_of_the_mean_size": 5.8, "mean_absolute_difference_in_changes_between_members_as_percent_of_their_mean_size": 5.5}, "HSE06 against r²SCAN": {"on_each_member's_sign": {"agree": 3, "disagree": 0}, "on_each_pair's_order": {"agree": 3, "disagree": 0}, "mean_difference": 1.25, "mean_absolute_difference_as_percent_of_the_mean_size": 17.2, "mean_absolute_difference_in_changes_between_members_as_percent_of_their_mean_size": 16.5}, "r²SCAN with spin–orbit coupling against r²SCAN": {"on_each_member's_sign": {"agree": 3, "disagree": 0}, "on_each_pair's_order": {"agree": 3, "disagree": 0}, "mean_difference": 3.81, "mean_absolute_difference_as_percent_of_the_mean_size": 52.1, "mean_absolute_difference_in_changes_between_members_as_percent_of_their_mean_size": 49.6}}}, {"quantity": "the transverse magnetoresistance at 295 K, in 10 T and for a path of 10 nm, in %", "methods_and_checks": ["Plane-wave PAW DFT, on perfect crystals at zero pressure, some of which may really be disordered, or stable only at another pressure or temperature. The main method is r²SCAN. Every method takes the main one's 0 K lattice. The transport is semiclassical, and the scattering isn't calculated: all states are assumed to have equal paths. It's a mean over three axes at right angles, and has no lab check."], "members": [{"member": "PtHg4 (Im-3m)", "r²SCAN": 2.5, "PBEsol": 2.4, "LAK": 2.5, "HSE06": 2.5, "r²SCAN with spin–orbit coupling": 2.3}, {"member": "PtHg2 (P4/mmm)", "note": "Its lattice has imaginary harmonic phonons at 295 K in RPBE, of up to 0.75i meV. Whether the real crystal keeps this structure wasn't calculated.", "r²SCAN": 0.43, "PBEsol": 0.41, "LAK": 0.49, "HSE06": 0.41, "r²SCAN with spin–orbit coupling": 0.36}, {"member": "PtHg (P4/mmm)", "r²SCAN": 0.45, "PBEsol": 0.49, "LAK": 0.41, "HSE06": 0.41, "r²SCAN with spin–orbit coupling": 0.3}], "agreement": {"margin": 0.01, "all methods": {"on_each_member's_sign": {"agree": 3, "disagree": 0}, "on_each_pair's_order": {"agree": 2, "disagree": 1}}, "PBEsol against r²SCAN": {"on_each_member's_sign": {"agree": 3, "disagree": 0}, "on_each_pair's_order": {"agree": 3, "disagree": 0}, "mean_difference": -0.0267, "mean_absolute_difference_as_percent_of_the_mean_size": 4.7, "mean_absolute_difference_in_changes_between_members_as_percent_of_their_mean_size": 6.8}, "LAK against r²SCAN": {"on_each_member's_sign": {"agree": 3, "disagree": 0}, "on_each_pair's_order": {"agree": 2, "disagree": 1}, "mean_difference": 0.00667, "mean_absolute_difference_as_percent_of_the_mean_size": 3.0, "mean_absolute_difference_in_changes_between_members_as_percent_of_their_mean_size": 4.8}, "HSE06 against r²SCAN": {"on_each_member's_sign": {"agree": 3, "disagree": 0}, "on_each_pair's_order": {"agree": 2, "disagree": 0, "too_close_to_tell": 1}, "mean_difference": -0.02, "mean_absolute_difference_as_percent_of_the_mean_size": 1.8, "mean_absolute_difference_in_changes_between_members_as_percent_of_their_mean_size": 1.9}, "r²SCAN with spin–orbit coupling against r²SCAN": {"on_each_member's_sign": {"agree": 3, "disagree": 0}, "on_each_pair's_order": {"agree": 2, "disagree": 1}, "mean_difference": -0.14, "mean_absolute_difference_as_percent_of_the_mean_size": 12.4, "mean_absolute_difference_in_changes_between_members_as_percent_of_their_mean_size": 6.3}}}, {"quantity": "the mean weak-field Hall coefficient at 295 K, for the phonons' own scattering, in 1e-10 m³/C", "methods_and_checks": ["Plane-wave PAW DFT, on perfect crystals at zero pressure, some of which may really be disordered, or stable only at another pressure or temperature. The main method is r²SCAN. The linearised Boltzmann equation was solved at 295 K, at each functional's own 0 K lattice and without spin–orbit coupling, with harmonic phonons and their couplings from density-functional perturbation theory. It leaves out thermal expansion, anharmonicity, defects and all other scattering. The mean is a third of the Hall tensor's trace, and is negative for electrons. Our Hall coefficients missed their lab check, which was fixed beforehand for equal paths. In 15 nonmagnetic compounds at room temperature, two of them silicides and none an aluminide, the main method's differed from the measured ones by a median 59%, with one sign wrong, and 5 of 14 elements' signs were wrong too. For equal times the compounds' differed by 57%, with no sign wrong. With the phonons' own scattering they differed by 39%, with no sign wrong, in the 14 that gave a value. Most of the measurements are of films or were read off figures, and three doubtful ones were left out. Other studies of three of our worst misses, which we looked for only afterwards, differ from those used by up to tenfold and lie nearer to ours, so these figures may overstate our errors up to twofold."], "members": [{"member": "PtHg2 (P4/mmm)", "note": "Its lattice has imaginary harmonic phonons at 295 K in RPBE, of up to 0.75i meV. Whether the real crystal keeps this structure wasn't calculated. There's no value in RPBE.", "r²SCAN": -0.613, "PBEsol": -0.187}, {"member": "PtHg (P4/mmm)", "r²SCAN": -0.26, "PBEsol": -0.1, "RPBE": -0.362}], "agreement": {"margin": 0.05, "all methods": {"on_each_member's_sign": {"agree": 2, "disagree": 0}, "on_each_pair's_order": {"agree": 1, "disagree": 0}}, "PBEsol against r²SCAN": {"on_each_member's_sign": {"agree": 2, "disagree": 0}, "on_each_pair's_order": {"agree": 1, "disagree": 0}, "mean_difference": 0.293, "mean_absolute_difference_as_percent_of_the_mean_size": 67.1, "mean_absolute_difference_in_changes_between_members_as_percent_of_their_mean_size": 75.4}}}]}